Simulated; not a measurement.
{"formula": "SnTaF7", "space_group": "P2_1/m", "property": "Seebeck coefficient against doping and temperature", "of": {"carriers": "electrons"}, "method": {"name": "Boltzmann equation at a constant relaxation time, on r²SCAN's bands with spin–orbit coupling", "program": "The DFT code and BoltzTraP2 26.3.1", "known_error": "In our only tests with gaps over 1 eV in r²SCAN, on three oxides and TiCoSb, whose gaps reach 2.2 eV, it fell short of all 14 measured coefficients, typically by a third."}, "notes": ["BoltzTraP2 interpolated the bands from 245 k-points that symmetry leaves distinct, and misses further points near the edges by about 1 meV.", "Each mass is that of one parabolic band with as many electrons and the same conductivity or Seebeck coefficient.", "The values without an axis are for grains of all orientations side by side. In so low a symmetry the axes are the conductivity's principal ones, which are found anew at each doping and temperature.", "While one sign of carrier conducts, the coefficient depends on how the relaxation time changes with energy, and not on its length. The second set of values has scattering in proportion to the density of states, which in doped crystals missed measurements by more, nearly always falling short, and sometimes had the wrong sign.", "Doping only moves the Fermi level in the static crystal's bands, which is crude at 10²¹ per cm³. Phonon drag and polarons are left out, and whether the crystal can be so doped or so heated isn't calculated.", "The remaining notes are on the crystal's structure and ground state.", "The gap of a halide in r²SCAN is typically 25 to 35% too narrow, by our tests.", "With spin–orbit coupling a gap in r²SCAN is usually too narrow, so it needn't be nearer the real one than the gap without."], "caution": "Some of these results are doubtful; see the notes after them.", "structure": {"cell": {"a": 5.009, "b": 7.32, "c": 6.743, "beta": 92.66}, "sites": [["Sn", "2e", -0.0715, 0.25, 0.323], ["Ta", "2e", 0.4555, 0.25, 0.7972], ["F", "2e", 0.1607, 0.25, 0.9637], ["F", "2e", 0.5815, 0.25, 0.5115], ["F", "2e", 0.6205, 0.25, 0.0806], ["F", "4f", 0.2096, 0.0693, 0.6578], ["F", "4f", 0.3179, 0.545, 0.1981]], "relaxed_in": "r²SCAN", "starting_structure": "a calculated one from the Open Quantum Materials Database"}, "values": {"net_doping_per_cm3": [1e+18, 1e+19, 1e+20, 1e+21], "seebeck_coefficient_microvolt_per_K": {"300 K": [-678, -481, -287, -120], "600 K": [-775, -577, -379, -189], "900 K": [-819, -621, -422, -226]}, "seebeck_coefficient_with_scattering_by_density_of_states_microvolt_per_K": {"300 K": [-603, -405, -212, -48], "600 K": [-705, -507, -309, -120], "900 K": [-762, -563, -365, -170]}, "seebeck_coefficient_by_axis_microvolt_per_K": {"best conducting": {"300 K": [-697, -499, -305, -134], "600 K": [-784, -586, -388, -194], "900 K": [-822, -624, -425, -228]}, "second": {"300 K": [-674, -476, -283, -119], "600 K": [-781, -583, -386, -198], "900 K": [-828, -629, -431, -236]}, "third": {"300 K": [-658, -460, -266, -95], "600 K": [-750, -552, -354, -163], "900 K": [-798, -600, -402, -206]}}, "conductivity_over_relaxation_time_1e18_per_ohm_m_s": {"300 K": [0.0053, 0.053, 0.51, 4.1], "600 K": [0.003, 0.03, 0.29, 2.6], "900 K": [0.0019, 0.019, 0.19, 1.7]}, "conductivity_over_relaxation_time_by_axis_1e18_per_ohm_m_s": {"best conducting": {"300 K": [0.0061, 0.061, 0.6, 5.3], "600 K": [0.0039, 0.039, 0.39, 3.4], "900 K": [0.0025, 0.025, 0.25, 2.3]}, "second": {"300 K": [0.0053, 0.053, 0.51, 4.0], "600 K": [0.003, 0.03, 0.3, 2.6], "900 K": [0.002, 0.02, 0.2, 1.8]}, "third": {"300 K": [0.0044, 0.044, 0.42, 2.9], "600 K": [0.0021, 0.021, 0.2, 1.6], "900 K": [0.0012, 0.012, 0.11, 1.0]}}, "fermi_level_above_the_conduction_band_bottom_eV": {"300 K": [-0.14, -0.08, -0.02, 0.06], "600 K": [-0.36, -0.24, -0.12, 0.01], "900 K": [-0.6, -0.42, -0.24, -0.06]}, "conductivity_mass_in_electron_masses": {"300 K": [5.3, 5.4, 5.5, 6.9], "600 K": [9.4, 9.4, 9.6, 11], "900 K": [15, 15, 15, 17]}, "seebeck_mass_in_electron_masses": {"300 K": [4.2, 4.2, 4.2, 4.5], "600 K": [4.4, 4.4, 4.4, 4.4], "900 K": [4.1, 4.1, 4.1, 4.0]}, "highest_power_factor_over_relaxation_time_1e10_W_per_m_K2_s": {"300 K": 6.2, "600 K": 9.1, "900 K": 8.7}, "doping_at_that_power_factor_per_cm3": {"300 K": 6e+20, "600 K": 1e+21, "900 K": 1e+21}, "seebeck_coefficient_at_that_power_factor_microvolt_per_K": {"300 K": -157, "600 K": -189, "900 K": -226}, "gap_of_these_bands_eV": 4.49}, "ground_state": {"method": "r²SCAN", "program": "dft", "energy_above_hull_meV_per_atom": 0, "magnetic_order": "none"}, "notes_on_the_results": {"notes": ["The electrons are so heavy that they may hop rather than move in bands, which the calculation assumes.", "The bands have a gap of 4.49 eV, against a gap of 4.62 eV without spin–orbit coupling.", "Within 0.3 eV of their bottom, the conduction bands have minima at the zone-boundary point k = (0.5, 0, −0.5) (one valley), at the zone-boundary point k = (0.5, 0, −0.5) (one valley, 0.23 eV higher) and at a point near k = (0.17, 0.5, 0.33) (2 valleys, 0.25 eV higher). Here k is in the reciprocal axes of the conventional cell. Valleys with a barrier of under 15 meV between them count as one.", "The highest power factor is sought among the dopings of 10¹⁷ to 10²¹ per cm³ that give the coefficient the carriers' own sign, and leave the Fermi level within 0.5 eV of the gap. At 600 and 900 K it is still rising at one of those limits.", "The remaining notes are on the crystal's structure and ground state.", "The crystal's relaxation moved far from the starting structure."]}, "run_times": {"this_property": ["r²SCAN+SOC single point with band energies, 3 runs (18 atoms, 40 k-points): from 13 s (bands at 60 k-points) to 69 s (bands at 167 k-points) on 16 vCPUs, summing to 1.9 min.", "BoltzTraP2, band interpolation and Boltzmann transport (18 atoms, 8 bands, 245 irreducible k-points): 4 s on 4 vCPUs (AMD EPYC).", "BoltzTraP2, band interpolation and search for valleys (18 atoms, 8 bands, 245 irreducible k-points): 2 s on 4 vCPUs (AMD EPYC).", "Together these used 30 vCPU-minutes."]}}